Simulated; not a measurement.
{"formula": "Y2Ti4In3C3", "space_group": "C2/c", "property": "electric field gradients and quadrupole couplings", "method": {"name": "r²SCAN", "program": "dft", "known_error": "In our tests on 74 crystals, 83 quadrupole couplings of various elements lay typically 10% from the measured ones, and within 25% four times in five, though small ones can be far off."}, "notes": ["The gradients are for atoms at rest. Vzz is the tensor's principal value of largest size. A coupling is the size of eQVzz/h, for the isotope's tabulated quadrupole moment Q (Stone, IAEA, INDC(NDS)-0833, 2021). A site's number counts its element's sites in the structure's order.", "Spin–orbit coupling is left out, which can move the gradients at and beside In. In our tests it moved some heavy elements' by next to nothing, and Bi's in Bi₂Se₃ by over half."], "structure": {"cell": {"a": 9.876, "b": 5.712, "c": 14.734, "beta": 103.09}, "sites": [["Y", "8f", 0.0437, 0.0803, 0.892], ["Ti", "8f", 0.1074, 0.4061, 0.0721], ["Ti", "8f", 0.2308, 0.4217, 0.4279], ["In", "4e", 0, 0.4448, 0.25], ["In", "8f", 0.2362, 0.152, 0.251], ["C", "4c", 0.25, 0.25, 0], ["C", "8f", 0.0888, 0.2661, 0.5001]], "relaxed_in": "r²SCAN", "starting_structure": "a calculated one from the Open Quantum Materials Database"}, "values": {"sites": {"Y": {"Vzz_1e21_V_per_m2": 4.18, "asymmetry": 0.31}, "Ti1": {"Vzz_1e21_V_per_m2": 2.61, "asymmetry": 0.11, "isotope": "49Ti", "quadrupole_coupling_size_MHz": 15.6, "highest_NQR_line_MHz": 3.33}, "Ti2": {"Vzz_1e21_V_per_m2": 2.61, "asymmetry": 0.15, "isotope": "49Ti", "quadrupole_coupling_size_MHz": 15.6, "highest_NQR_line_MHz": 3.33}, "In1": {"Vzz_1e21_V_per_m2": -16.7, "asymmetry": 0.09, "Vzz_axis": "at 89° to its shortest bond (to In)", "isotope": "115In", "quadrupole_coupling_size_MHz": 312, "highest_NQR_line_MHz": 52.0}, "In2": {"Vzz_1e21_V_per_m2": -17.2, "asymmetry": 0.06, "Vzz_axis": "at 90° to its shortest bond (to In)", "isotope": "115In", "quadrupole_coupling_size_MHz": 320, "highest_NQR_line_MHz": 53.3}, "C1": {"Vzz_1e21_V_per_m2": 1.08, "asymmetry": 0.22}, "C2": {"Vzz_1e21_V_per_m2": -0.66, "asymmetry": 0.5}}}, "ground_state": {"method": "r²SCAN", "program": "dft", "energy_above_hull_meV_per_atom": 85, "magnetic_order": "none"}, "notes_on_the_results": {"notes": ["By Löwdin's projections, In1's p orbital along the axis of Vzz holds 1.07 electrons, and the two across it 0.75 each on average; In2's p orbital along the axis of Vzz holds 1.07 electrons, and the two across it 0.75 each on average. These counts move charge from anions to cations, so they compare only between sites with like neighbours, and to about 0.03 electron. In our tests such counts followed large changes of a gradient, but not always those of about 10%.", "At Y, Ti1, Ti2, C1 and C2, a coarser mesh of k-points may change the gradient by up to a quarter, or by 0.04 × 10²¹ V/m² where it is small."]}, "run_times": {"this_property": ["r²SCAN single point with electric field gradients, 2 runs (24 atoms): 38 s (243 k-points) and 77 s (484 k-points) on 16 vCPUs (Intel Xeon).", "r²SCAN single point (24 atoms, 243 k-points): 19 s on 16 vCPUs (AMD EPYC).", "Together these used 36 vCPU-minutes."]}}